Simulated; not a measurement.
{"series": "The residual resistivity of metals with Sb on sites of the host, about 3 for each 100 of all the crystal's sites", "what_changes": "the host", "about": "These values are gathered from the members' own records, and the series may have further members that aren't given here. A pair of members is compared in the methods that have both. The methods disagree on it if two put it in opposite orders, each by more than any stated margin, and it's otherwise too close to tell if one is within that margin. Signs are counted likewise. A percentage is null where the mean size is within the margin. Agreement between methods doesn't show that they're right.", "quantities": [{"quantity": "the residual resistivity, in µΩ·cm", "methods_and_checks": ["The Kubo–Greenwood formula on plane-wave DFT in VASP, with our own extrapolation from an added scattering rate η to none, in three random supercells of about 200 sites, with their atoms at rest after relaxations by a learned potential and then PBEsol. The cells' scatter leaves a value unsure by several per cent or more, in all the methods alike, so close members' order is unsure. We didn't calculate whether a crystal would hold so much disorder. We compared about 680 of our results with about 3 defects for each 100 sites, in PBEsol, with the dilute limit by another method and program, which they needn't match exactly. In hosts with ample carriers, about 530 defects with no spin gave a median of 0.99 times that limit, with four fifths between 0.78 and 1.22 times, and all between 0.3 and 2.5. Another 70 weak scatterers, whose limit is under 5 µΩ·cm, gave 0.8 to 2.3 times, and 34 that were run with spin 0.2 to 1.9. In semimetals and other hosts with few carriers, 46 gave 0.1 to 3.3 times. That leaves out the cases that we call unresolved and ten whose guests lay in another place, and no larger amount was compared. The functionals share these errors, so their spread is no bound on them. This method narrowly passed its lab check on crystals. r²SCAN (or PBEsol, for three with moments) was off by a factor of 1.32 on average, where our limit for passing is 1.35, against the measured residual resistivities of 21 crystals with 2 to 26% of vacancies or solutes. It gave 0.6 to 1.3 times the measured value, but 3.5 times for one nitride whose perfect crystal is unstable. It put in the right order all ten pairs that differ only in amount, and whose measured values differ by over 20%. None had interstitials or exchanged atoms, and none was of NiAl, TiN, Ru, Mo, Rh or Ir."], "members": [{"member": "Cu (fcc), with 2.9 for each 100 of all its sites", "r²SCAN": 11.3, "PBEsol": 11.0, "LDA": 11.0}, {"member": "Al (fcc), with 2.9 for each 100 of all its sites", "r²SCAN": 2.8, "PBEsol": 2.6, "LDA": 2.6}, {"member": "Ir (fcc), with 2.9 for each 100 of all its sites", "r²SCAN": 13.2, "PBEsol": 13.3, "LDA": 13.2}, {"member": "Mo (bcc), with 3.0 for each 100 of all its sites", "r²SCAN": 23.8, "PBEsol": 23.1, "LDA": 23.0}, {"member": "Rh (fcc), with 2.9 for each 100 of all its sites", "r²SCAN": 10.6, "PBEsol": 10.9, "LDA": 10.9}, {"member": "Ru (hcp), with 3.1 for each 100 of all its sites", "r²SCAN": 26.6, "PBEsol": 26.9, "LDA": 26.4}, {"member": "Ta (bcc), with 3.0 for each 100 of all its sites", "r²SCAN": 20.7, "PBEsol": 20.1, "LDA": 20.0}, {"member": "W (bcc), with 3.0 for each 100 of all its sites", "note": "Spin–orbit coupling, which these values lack, raised the resistivity of a lone defect of their sort by 51% in our other runs.", "r²SCAN": 28.1, "PBEsol": 26.3, "LDA": 25.1}], "agreement": {"margin": 2.0, "all methods": {"on_each_member's_sign": {"agree": 8, "disagree": 0}, "on_each_pair's_order": {"agree": 25, "disagree": 0, "too_close_to_tell": 3}}, "PBEsol against r²SCAN": {"on_each_member's_sign": {"agree": 8, "disagree": 0}, "on_each_pair's_order": {"agree": 25, "disagree": 0, "too_close_to_tell": 3}, "mean_difference": -0.362, "mean_absolute_difference_as_percent_of_the_mean_size": 3.1, "mean_absolute_difference_in_changes_between_members_as_percent_of_their_mean_size": 7.2}, "LDA against r²SCAN": {"on_each_member's_sign": {"agree": 8, "disagree": 0}, "on_each_pair's_order": {"agree": 25, "disagree": 0, "too_close_to_tell": 3}, "mean_difference": -0.613, "mean_absolute_difference_as_percent_of_the_mean_size": 4.0, "mean_absolute_difference_in_changes_between_members_as_percent_of_their_mean_size": 9.5}}}]}